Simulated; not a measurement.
{"formula": "Li2CdGeO4", "space_group": "Pmn2_1", "property": "Seebeck coefficient against doping and temperature", "of": {"carriers": "holes"}, "method": {"name": "Boltzmann equation at a constant relaxation time, on HSE06's bands with spin–orbit coupling, as our own script fitted them to its levels and r²SCAN's", "program": "The DFT code and BoltzTraP2 26.3.1", "known_error": "In our only tests with gaps over 1 eV in r²SCAN, on three oxides and TiCoSb, whose gaps reach 2.2 eV, it fell short of all 14 measured coefficients, typically by a third."}, "notes": ["BoltzTraP2 interpolated the bands from 241 k-points that symmetry leaves distinct, and misses further points near the edges by about 1 meV.", "Each mass is that of one parabolic band with as many holes and the same conductivity or Seebeck coefficient.", "The values without an axis are for grains of all orientations side by side.", "While one sign of carrier conducts, the coefficient depends on how the relaxation time changes with energy, and not on its length. The second set of values has scattering in proportion to the density of states, which in doped crystals missed measurements by more, nearly always falling short, and sometimes had the wrong sign.", "Doping only moves the Fermi level in the static crystal's bands, which is crude at 10²¹ per cm³. Phonon drag and polarons are left out, and whether the crystal can be so doped or so heated isn't calculated.", "The remaining notes are on the crystal's structure and ground state.", "The gap in r²SCAN is typically 20 to 30% too narrow, by our tests."], "caution": "Some of these results are doubtful; see the notes after them.", "structure": {"cell": {"a": 6.656, "b": 5.436, "c": 5.13}, "sites": [["Li", "4b", 0.25, 0.1705, 0], ["Cd", "2a", 0, 0.6834, 0.0039], ["Ge", "2a", 0, 0.3143, 0.4935], ["O", "2a", 0, 0.2957, 0.1507], ["O", "2a", 0, 0.6315, 0.5733], ["O", "4b", 0.2124, 0.1649, 0.6222]], "relaxed_in": "r²SCAN", "starting_structure": "a measured one from the Crystallography Open Database"}, "values": {"net_doping_per_cm3": [1e+18, 1e+19, 1e+20, 1e+21], "seebeck_coefficient_microvolt_per_K": {"300 K": [729, 531, 335, 161], "600 K": [820, 622, 424, 230], "900 K": [857, 659, 461, 263]}, "seebeck_coefficient_with_scattering_by_density_of_states_microvolt_per_K": {"300 K": [647, 449, 255, 83], "600 K": [752, 554, 357, 168], "900 K": [808, 610, 412, 217]}, "seebeck_coefficient_by_axis_microvolt_per_K": {"a": {"300 K": [738, 540, 345, 174], "600 K": [837, 639, 441, 247], "900 K": [877, 678, 480, 283]}, "b": {"300 K": [726, 528, 334, 176], "600 K": [858, 659, 462, 272], "900 K": [902, 703, 505, 308]}, "c": {"300 K": [727, 528, 333, 157], "600 K": [810, 612, 414, 219], "900 K": [844, 645, 447, 248]}}, "conductivity_over_relaxation_time_1e18_per_ohm_m_s": {"300 K": [0.011, 0.11, 1.1, 9.8], "600 K": [0.0077, 0.077, 0.77, 7.2], "900 K": [0.0057, 0.057, 0.57, 5.4]}, "conductivity_over_relaxation_time_by_axis_1e18_per_ohm_m_s": {"a": {"300 K": [0.0065, 0.065, 0.65, 6.0], "600 K": [0.0051, 0.051, 0.51, 4.9], "900 K": [0.0041, 0.041, 0.41, 3.9]}, "b": {"300 K": [0.0023, 0.023, 0.23, 1.9], "600 K": [0.0019, 0.019, 0.19, 1.8], "900 K": [0.0017, 0.017, 0.17, 1.7]}, "c": {"300 K": [0.024, 0.24, 2.4, 22], "600 K": [0.016, 0.16, 1.6, 15], "900 K": [0.011, 0.11, 1.1, 11]}}, "fermi_level_below_the_valence_band_top_eV": {"300 K": [-0.15, -0.09, -0.03, 0.04], "600 K": [-0.37, -0.26, -0.14, -0.01], "900 K": [-0.62, -0.44, -0.26, -0.08]}, "conductivity_mass_in_electron_masses": {"300 K": [2.5, 2.5, 2.6, 2.9], "600 K": [3.6, 3.6, 3.7, 3.9], "900 K": [4.9, 5.0, 5.0, 5.2]}, "seebeck_mass_in_electron_masses": {"300 K": [6.2, 6.2, 6.3, 6.8], "600 K": [6.3, 6.3, 6.3, 6.2], "900 K": [5.6, 5.6, 5.6, 5.4]}, "highest_power_factor_over_relaxation_time_1e10_W_per_m_K2_s": {"300 K": 26, "600 K": 38, "900 K": 37}, "doping_at_that_power_factor_per_cm3": {"300 K": 1e+21, "600 K": 1e+21, "900 K": 1e+21}, "seebeck_coefficient_at_that_power_factor_microvolt_per_K": {"300 K": 161, "600 K": 230, "900 K": 263}, "gap_of_these_bands_eV": 4.18}, "ground_state": {"method": "r²SCAN", "program": "dft", "energy_above_hull_meV_per_atom": 0, "magnetic_order": "none"}, "notes_on_the_results": {"notes": ["The bands are r²SCAN's, corrected by a fit to HSE06's own levels at 40 k-points. Near the edges the fit misses a point that is left out of it by about 5 meV, on average.", "The bands have a gap of 4.18 eV, against a gap of 3.09 eV in r²SCAN with spin–orbit coupling.", "Within 0.3 eV of their top, the valence bands have maxima at the zone-boundary point k = (0.5, 0, 0.5) (one valley, shared by 2 bands), at the zone-boundary point k = (0.5, 0.5, 0) (one valley, shared by 2 bands, 0.08 eV lower), at Γ (one valley, in one spin–orbit branch, 0.14 eV lower), at Γ (one valley, 0.16 eV lower) and further off at other points. Here k is in the reciprocal axes of the conventional cell. Valleys with a barrier of under 15 meV between them count as one. Where the coupling parts the spins, a valley that is named for a point may lie beside it.", "The highest power factor is sought among the dopings of 10¹⁷ to 10²¹ per cm³ that give the coefficient the carriers' own sign, and leave the Fermi level within 0.5 eV of the gap. At 300, 600 and 900 K it is still rising at one of those limits."]}, "run_times": {"this_property": ["r²SCAN+SOC single point with band energies, 5 runs (16 atoms, 54 k-points): from 12 s (bands at 10 k-points) to 28 s (bands at 73 k-points) on 16 vCPUs (AMD EPYC), summing to 1.7 min.", "Gaussian-process model of a hybrid's correction to the bands, 3 runs: 3 s each on 4 vCPUs (AMD EPYC), summing to 9 s.", "HSE06+SOC single point with band energies, 2 runs (16 atoms, 24 k-points, light settings): 99 s (bands at 12 k-points) and 2.6 min (bands at 18 k-points) on 16 vCPUs (AMD EPYC).", "BoltzTraP2, band interpolation and Boltzmann transport (16 atoms, 26 bands, 241 irreducible k-points): 12 s on 4 vCPUs (AMD EPYC).", "BoltzTraP2, band interpolation and search for valleys (16 atoms, 26 bands, 241 irreducible k-points): 4 s on 4 vCPUs (AMD EPYC).", "Together these used 96 vCPU-minutes."]}}